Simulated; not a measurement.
{"formula": "CaNi2RuO6", "space_group": "R3", "property": "magnetic ground state among collinear orders", "method": {"name": "r²SCAN+U (U = 2.4 eV on Ni)", "program": "dft", "known_error": "On oxides and halides with a U in our tests, it told rightly whether a magnet has a net moment or is an antiferromagnet in 158 of 184, missed measured ordered moments by 0.3 μB on average, and gave an order to 10 of 11 that really have none. Its competing phases and elements may have used any of our builds. Put on one zero, their energies agreed within 0.13 meV per atom in nine of ten, but about one magnetic run in fifty ended in another state."}, "notes": ["The moments are spins alone, and a site's is that within a sphere whose radius is about 0.4 of its atom's shortest bond. That holds only a third to three quarters of a 4d or 5d ion's spin.", "A label such as Ni1 counts that element's sites, in the structure's order."], "caution": "Some of these results are doubtful; see the notes after them.", "values": {"magnetic_order": "antiferromagnetic", "kind_of_order_is_decided_in_this_method": false, "net_moment_μB_per_formula_unit": 0.0, "site_moments_μB": {"Ni1": [1.2, -1.2], "Ni2": [1.6, -1.6], "Ru": [1.46, -1.46], "O1": [0.23, -0.23, 0.15, -0.15, 0.04, -0.04], "O2": [0.14, -0.14, 0.02, -0.02]}, "list_of_orders": [{"order": "Ni opposed to Ru (spins opposed in all of the Ni2–Ru pairs at 2.79 Å, all of the Ni1–Ru pairs at 3.01 Å, all of the Ni2–Ru pairs at 3.55 Å and none of the Ni1–Ni2 pairs at 3.89 Å)", "energy_meV_per_magnetic_atom": -18.0}, {"order": "the ground state's order (spins opposed in all of the Ni2–Ru pairs at 2.79 Å, 1/3 of the Ni1–Ru pairs at 3.01 Å, 2/3 of the Ni2–Ru pairs at 3.55 Å and 2/3 of the Ni1–Ni2 pairs at 3.89 Å)", "energy_meV_per_magnetic_atom": -17.5}, {"order": "spins opposed in none of the Ni2–Ru pairs at 2.79 Å, none of the Ni1–Ru pairs at 3.01 Å, all of the Ni2–Ru pairs at 3.55 Å and none of the Ni1–Ni2 pairs at 3.89 Å", "energy_meV_per_magnetic_atom": -12.5}, {"order": "parallel spins", "energy_meV_per_magnetic_atom": 0}, {"order": "spins opposed in all of the Ni2–Ru pairs at 2.79 Å, none of the Ni1–Ru pairs at 3.01 Å, all of the Ni2–Ru pairs at 3.55 Å and all of the Ni1–Ni2 pairs at 3.89 Å", "energy_meV_per_magnetic_atom": 2.1}]}, "structure": {"cell": {"a": 5.164, "c": 14.145}, "sites": [["Ca", "3a", 0, 0, 0], ["Ni", "3a", 0, 0, 0.2073], ["Ni", "3a", 0, 0, 0.7217], ["Ru", "3a", 0, 0, 0.5218], ["O", "9b", 0.0046, 0.3258, 0.124], ["O", "9b", 0.0808, 0.7261, 0.2784]], "relaxed_in": "r²SCAN+U (U = 2.4 eV on Ni)", "starting_structure": "a calculated one from the Alexandria database"}, "ground_state": {"method": "r²SCAN+U", "program": "dft", "energy_above_hull_meV_per_atom": 77}, "notes_on_the_results": {"notes": ["By their coarse meshes of k-points, the list's energies can be several meV off.", "Spins are opposed in all of the Ni2–Ru pairs at 2.83 Å and in 1/3 of the Ni1–Ru pairs at 2.99 Å. The pairs that O bridges at over 140° are Ni–O–Ni at 3.93 Å (148°), 2/3 opposed.", "This is the lowest state found from 17 collinear starts. The list's distances and energies, per Ni or Ru atom, are from rougher runs with fewer k-points, on the structure relaxed from parallel spins. With the two compared states relaxed and with the full k-points, this state lies 42 meV per Ni or Ru atom below parallel spins. The order that is lowest in the list ends 10.2 meV per Ni or Ru atom above this one. The list leaves out further states, from −5.6 up.", "This order drops a symmetry axis through the Ru ions, whose partly filled d level can then take a filling of its orbitals that parallel spins may have missed. So its difference from parallel spins may not be a coupling of the spins, and the order is in doubt.", "In its magnetic order, a distortion strains the crystal by up to 1.7% and shifts atoms by up to 0.08 Å, which is averaged out in the structure that is given. Before that averaging, Ni1 has 6 O at 1.88 to 2.16 Å; Ni2 has 6 O at 2.00 to 2.19 Å; Ru has 6 O at 1.93 to 1.98 Å.", "The electrons with a U may settle in several states, and this is the lowest that a search found in this cell.", "The crystal has moments on Ru, which has no U, and in our tests on such compounds the gap in r²SCAN+U was typically a third of HSE06's.", "The ground state leaves out spin–orbit coupling, which is strong on Ru, and can change or remove the moments, and with them the order and any gap."]}}